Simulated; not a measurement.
{"formula": "ScTiGa2", "space_group": "P4/mmm", "property": "optical response and colour of a metal", "method": {"name": "r²SCAN", "program": "dft", "known_error": "In our tests on 21 metals, its reflectance near 633 nm missed the measured one by 4 percentage points in the median, but by 19 to 28 in copper, TiN and AuAl₂, and in an earlier test by 38 in VN."}, "notes": ["The spectrum is that of independent particles, without local fields or spin–orbit coupling. The free electrons' damping isn't calculated, but taken as 0.1 eV. The transitions between bands are smeared by 0.1 eV, and their lifetimes, which would smooth peaks and dips, are left out.", "A reflectance is a flat surface's at normal incidence, and the colour is that of its mirror reflection in daylight. They and ε are means over polarisations. The film is free-standing and has that mean ε, and the sunlight is AM1.5G. The sphere is far smaller than the wavelength, and a value for a range is a mean over photon energy.", "These are the figures of the magnetic order that is given, and can change much with that order. The plasma energy and colour can be far off if the moments are false.", "The lowest plasmon is taken as the first energy at which ε₁ rises through zero with an ε₂ under 2, or under 5 if that zero is sharp. The strongest peak of energy loss can lie far higher. Over 8 eV ε₁ often grazes zero, so the plasmon can be many eV wide, and another zero could have counted. Its energy hasn't been tested against measurement.", "The remaining notes are on the crystal's structure and ground state.", "r²SCAN can give a metal moments that are too large, or that the real one lacks, and can choose the wrong order."], "structure": {"cell": {"a": 4.094, "c": 4.1}, "sites": [["Sc", "1a", 0, 0, 0], ["Ti", "1c", 0.5, 0.5, 0], ["Ga", "2e", 0, 0.5, 0.5]], "relaxed_in": "r²SCAN", "starting_structure": "a calculated one from the Alexandria database"}, "values": {"unscreened_plasma_energy_of_free_electrons_eV": 4.17, "least_unscreened_plasma_energy_over_polarisations_eV": 2.67, "polarisation_of_plasmon_and_onset": "across c", "lowest_plasmon_eV": 14.72, "interband_onset_eV": null, "reflectance_percent": {"450 nm": 49, "550 nm": 46, "633 nm": 47, "650 nm": 49}, "permittivity_at_633_nm": {"ε1": 1.9, "ε2": 15}, "interband_ε2": {"0.5 eV": 25, "0.75 eV": 22, "1 eV": 25, "1.25 eV": 25, "1.5 eV": 25, "2 eV": 15, "3 eV": 16, "5 eV": 12}, "colour_CIELAB": {"L*": 74, "a*": 1, "b*": -3, "C*": 3}, "sunlight_absorbed_by_an_opaque_piece_percent": 46, "daylight_through_a_10_nm_film_percent": 28, "width_of_hyperbolic_range_eV": 0.0, "absorption_of_a_small_sphere_in_water_um2_per_um3": {"400 to 700 nm": 14, "700 to 1350 nm": 5.4}, "mean_interband_ε2_from_800_to_2500_nm": 24}, "ground_state": {"method": "r²SCAN", "program": "dft", "energy_above_hull_meV_per_atom": 48, "magnetic_order": "antiferromagnetic"}, "notes_on_the_results": {"notes": ["The free electrons' plasma energy is 4.17 eV (4.7 across c and 2.7 along c). The plasmon is given for light polarised across c, where the crystal conducts best. That polarisation's ε₁ first rises through zero at 1.26 eV, but with an ε₂ of 25 that is too damped to count as a plasmon. The lowest zero that is sharp, or has little loss, is the plasmon at 14.72 eV.", "For light polarised across c, the ε₂ of the transitions between bands is already over 1 at 0.3 eV, the lowest energy that is looked at, so no onset is given. A clear window, in which it stays under 1 just above the plasmon, is looked for only where the plasmon lies under 5 eV.", "At 633 nm, depending on the polarisation, it reflects 46% across c and 49% along c, a contrast of 3 points.", "The absorption of a small sphere of it in water has no strong, clear peak between 0.5 and 5 eV, but rises to 42 μm² per μm³ by 5 eV. The sphere's plasmon needs ε₁ near −3.5 and a small ε₂.", "From 4.60 eV to 5.98 eV, ε₁ is negative for one polarisation and positive for another, and that is the widest of several such stretches. But to count as hyperbolic it has to be larger in size than ε₂ in both, and no such range is 0.05 eV wide. Within that stretch it comes nearest at 5.84 eV, where ε is −6.4 + 9.6i across c and 2.1 + 11i along c."]}, "run_times": {"this_property": ["r²SCAN single point with independent-particle optics (8 atoms, 648 k-points, 324-point k-mesh for the optics, 112 bands, k·p interpolation between the k-points, spin-polarised): 2.2 min on 4 vCPUs (Intel Xeon)."]}}